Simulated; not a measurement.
{"formula": "Ba3Au4Ge2", "space_group": "C2/m", "property": "plasma frequency and Fermi velocity", "method": {"name": "r²SCAN", "program": "The DFT code and BoltzTraP2 26.3.1", "known_error": "In our tests on 28 metals, its plasma frequencies missed the measured ones by 13% in the median and were mostly too high, most of all in the magnets Fe and FeSn, at 1.7 and 2.6 times the measured."}, "notes": ["BoltzTraP2 interpolated the bands from 1640 irreducible k-points. The sums over the Fermi surface are at 300 K, without spin–orbit coupling. The plasma frequency is Drude's, unscreened. All electrons are taken to have one mean free path λ, which isn't calculated. Correlations that make electrons heavier are left out."], "values": {"plasma_frequency_eV": 2.47, "rms_fermi_velocity_1e5_m_per_s": 3.4, "resistivity_times_mean_free_path_1e-16_ohm_m2": 34.2, "lowest_plasma_frequency_eV": 0.86, "highest_plasma_frequency_eV": 3.64, "resistivity_times_mean_free_path_along_best_axis_1e-16_ohm_m2": 16.3, "resistivity_times_mean_free_path_along_worst_axis_1e-16_ohm_m2": 171}, "structure": {"cell": {"a": 12.28, "b": 4.582, "c": 9.214, "beta": 99.58}, "sites": [["Ba", "2a", 0, 0, 0], ["Ba", "4i", 0.3309, 0, 0.3316], ["Au", "4i", 0.0564, 0, 0.3802], ["Au", "4i", 0.2841, 0, 0.9302], ["Ge", "4i", 0.3949, 0, 0.7136]], "relaxed_in": "r²SCAN", "starting_structure": "a calculated one from the Alexandria database"}, "ground_state": {"method": "r²SCAN", "program": "dft", "energy_above_hull_meV_per_atom": 41, "magnetic_order": "none"}, "notes_on_the_results": {"notes": ["The plasma frequency is 3.64 eV along b, 2.07 at 18° from [10−1] and 0.86 along [101], with a root mean square of 2.47. On their own k-mesh, these sums have 0.57 states per eV and atom at the Fermi level.", "The resistivity times λ is 16.3 × 10⁻¹⁶ Ω m² along b, 48.5 at 23° from c and 171 at 8° from [101], with a harmonic mean of 34.2."]}, "run_times": {"this_property": ["r²SCAN single point with band energies, 8 runs (9 atoms, 200 k-points): from 12 s (bands at 86 k-points) to 29 s (bands at 820 k-points) on 16 vCPUs (AMD EPYC), summing to 3.1 min.", "BoltzTraP2, band interpolation and Boltzmann transport, 4 runs (9 atoms, 6 bands): from 3 s (86 irreducible k-points) to 12 s (1,640 irreducible k-points) on 4 vCPUs (AMD EPYC), summing to 22 s.", "Together these used 51 vCPU-minutes."]}}